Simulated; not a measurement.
{"formula": "BaSr2GeI8", "space_group": "P2/m", "property": "Bader charges", "method": {"name": "r²SCAN+rVV10, with Bader's analysis of the density", "program": "our DFT code", "known_error": "In our tests on over 100 crystals, our DFT code's and VASP's mean charges of an element differed by 0.01 e in the median, and by about 0.3 e at most, in perchlorates, where our DFT code's match a calculation with all the electrons."}, "notes": ["Sites are numbered by element in the order of the structure's list, and are given only where an element's atoms differ by 0.05 e or more.", "A Bader charge is not an oxidation state: in a salt it's usually smaller, and in an alloy it also counts how the atoms share the space.", "Our own script averages the atoms' charges, and gives any maximum of the density on a bond between two like atoms of a non-metal or metalloid to those atoms.", "The values leave out spin–orbit coupling.", "The remaining notes are on the crystal's structure and ground state.", "The gap of a halide in r²SCAN+rVV10 is typically 25 to 35% too narrow, by our tests.", "With spin–orbit coupling a gap in r²SCAN+rVV10 is usually too narrow, so it needn't be nearer the real one than the gap without."], "structure": {"cell": {"a": 7.268, "b": 9.667, "c": 7.657, "beta": 90.18}, "sites": [["Ba", "1a", 0, 0, 0], ["Sr", "2l", 0.5, 0.2624, 0.5], ["Ge", "1b", 0, 0.5, 0], ["I", "2m", 0.2545, 0, 0.6311], ["I", "2n", 0.2312, 0.5, 0.6673], ["I", "4o", 0.2469, 0.2787, 0.1454]], "relaxed_in": "r²SCAN+rVV10", "starting_structure": "a calculated one from the Alexandria database"}, "values": {"mean_charges_e": {"Ba": 1.52, "Sr": 1.55, "Ge": 0.82, "I": -0.68}, "charges_of_unlike_sites_e": {"I1": -0.77, "I2": -0.66, "I3": -0.64}, "mean_basin_volumes_Å3": {"Ba": 29.7, "Sr": 20.8, "Ge": 19.7, "I": 54.7}}, "ground_state": {"method": "r²SCAN+rVV10", "program": "our DFT code", "energy_above_hull_meV_per_atom": 75, "magnetic_order": "none"}, "run_times": {"this_property": ["Our DFT code, r²SCAN+rVV10 single point with Bader charges (12 atoms, 72 k-points): 23 s on 16 vCPUs (Intel Xeon)."]}}